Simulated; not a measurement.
{"formula": "C10H22Br2N4O2", "space_group": "P-1", "property": "refractive index and optical absorption", "method": {"name": "r²SCAN+rVV10 by independent particles, moved to HSE06's gap, without excitons, local fields, phonons or spin–orbit coupling", "program": "dft", "known_error": "In our tests on three crystals of molecules or rare-gas atoms the refractive index was 6 to 9% too high, partly because their relaxed cells are denser than the measured ones."}, "notes": ["The onsets rest on HSE06's gap, which is too narrow in such crystals, and leave out excitons, which lower a real edge and so take back much of that error, or reverse it. In our two tests, that gap lay 0.3 and 0.4 eV above the measured edge of absorption.", "Coordinates of k are in the reciprocal axes of the conventional cell.", "The remaining notes are on the crystal's structure and ground state.", "In a crystal of molecules, the gap in r²SCAN+rVV10 was typically 35 to 45% narrower than by G₀W₀ in our tests."], "caution": "Some of these results are doubtful; see the notes after them.", "values": {"refractive_index_at_long_wavelengths": 1.67, "electronic_permittivity": 2.8, "refractive_index_at_589_nm": 1.69, "refractive_index_at_589_nm_by_polarisation": {"at 28° from b": 1.65, "at 36° from c": 1.7, "at 30° from a": 1.74}, "birefringence_at_long_wavelengths": 0.084, "birefringence_at_589_nm": 0.09, "abbe_number": 47, "onset_of_direct_absorption_at_1_per_μm_eV": 5.78, "onset_above_band_gap_eV": 0.08, "onset_of_direct_absorption_at_10_per_μm_eV": 6.03, "direct_absorption_at_589_nm_per_μm": 0, "efficiency_of_an_ideal_solar_cell_0.5_μm_thick_by_direct_absorption_percent": 0.0}, "structure": {"cell": {"a": 5.119, "b": 8.01, "c": 9.551, "alpha": 108.41, "beta": 103.66, "gamma": 98.34}, "sites": [["C", "2i", 0.0424, 0.1527, 0.336], ["C", "2i", 0.1655, 0.0221, 0.7005], ["C", "2i", 0.2468, 0.1416, 0.8688], ["C", "2i", 0.3215, 0.7144, 0.788], ["C", "2i", 0.3966, 0.6307, 0.9097], ["H", "2i", 0.0224, 0.8216, 0.8804], ["H", "2i", 0.0685, 0.2466, 0.4521], ["H", "2i", 0.0969, 0.3749, 0.2687], ["H", "2i", 0.0629, 0.0985, 0.6365], ["H", "2i", 0.2436, 0.1279, 0.3298], ["H", "2i", 0.2189, 0.5281, 0.8982], ["H", "2i", 0.3161, 0.6222, 0.6746], ["H", "2i", 0.3452, 0.9982, 0.6614], ["H", "2i", 0.3668, 0.7633, 0.136], ["H", "2i", 0.4727, 0.841, 0.8193], ["H", "2i", 0.4394, 0.4372, 0.113], ["O", "2i", 0.0752, 0.1483, 0.9419], ["N", "2i", 0.0421, 0.7526, 0.7733], ["N", "2i", 0.49, 0.7627, 0.0665], ["Br", "2i", 0.2895, 0.665, 0.3601]], "relaxed_in": "r²SCAN+rVV10", "starting_structure": "a measured one from the Crystallography Open Database"}, "ground_state": {"method": "r²SCAN+rVV10", "program": "dft", "energy_above_hull_meV_per_atom": 116, "magnetic_order": "none"}, "notes_on_the_results": {"notes": ["Every transition is moved up by 0.95 eV, which makes the least direct gap 5.78 eV, as in HSE06. The band gap in HSE06 is 5.70 eV, and without phonons nothing is absorbed between the two.", "The transition across r²SCAN+rVV10's least direct gap, at a point near k = (0.35, 0.31, −0.08), is weak: its Kane energy 2|p|²/m is 0.10 eV, as a mean over polarisations. The first transition at that point whose mean Kane energy is 1 eV or more lies 0.85 eV higher.", "The polarisations' onsets lie close together: their spread, from where one reaches 1 per μm to where all do, is 0.07 eV.", "Up to 13 eV, the mean ε₂, smoothed by 0.1 eV, has 5 peaks, of which the lowest in energy and the most prominent are 0.67 at 6.1 eV, 2.2 at 7.3 eV, 2.4 at 8.9 eV and 2.6 at 10.8 eV.", "Spin–orbit coupling, which is left out, narrows the band gap by 0.09 eV, and may move the onsets by as much."]}, "run_times": {"this_property": ["HSE06 single point with band energies (40 atoms, 16 k-points, bands at 6 k-points): 17 s on 16 vCPUs (AMD EPYC).", "r²SCAN+rVV10 single point with independent-particle optics (40 atoms, 60 k-points, 30-point k-mesh for the optics, 144 bands, k·p interpolation between the k-points): 23 s on 16 vCPUs (AMD EPYC).", "r²SCAN+rVV10 single point with independent-particle optics (40 atoms, 60 k-points, 1 k-point for the optics, 63 empty bands): 20 s on 16 vCPUs (AMD EPYC).", "Together these used 16 vCPU-minutes."]}}